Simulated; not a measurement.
{"formula": "Ca2Os2O7", "space_group": "Fd-3m", "property": "Bader charges", "method": {"name": "r²SCAN, with Bader's analysis of the density", "program": "our DFT code", "known_error": "In our tests on over 100 crystals, our DFT code's and VASP's mean charges of an element differed by 0.01 e in the median, and by about 0.3 e at most, in perchlorates, where our DFT code's match a calculation with all the electrons."}, "notes": ["Sites are numbered by element in the order of the structure's list, and are given only where an element's atoms differ by 0.05 e or more.", "A range is over the atoms of one site, which the magnetic order or its distortion makes unlike.", "A Bader charge is not an oxidation state: in a salt it's usually smaller, and in an alloy it also counts how the atoms share the space.", "Our own script averages the atoms' charges, and gives any maximum of the density on a bond between two like atoms of a non-metal or metalloid to those atoms.", "The values leave out spin–orbit coupling.", "The remaining notes are on the crystal's structure and ground state.", "With spin–orbit coupling a gap in r²SCAN is usually too narrow, so it needn't be nearer the real one than the gap without.", "The magnetic orders were compared without spin–orbit coupling, which is strong on Os, and can change which is lowest.", "r²SCAN can choose the wrong magnetic order, or give one to a crystal that really has none."], "caution": "The crystal's structure or ground state is in some doubt; see the notes after the results.", "structure": {"origin_choice": 2, "cell": {"a": 10.245}, "sites": [["Ca", "16c", 0, 0, 0], ["Os", "16d", 0.5, 0.5, 0.5], ["O", "8a", 0.125, 0.125, 0.125], ["O", "48f", 0.4315, 0.125, 0.125]], "relaxed_in": "r²SCAN", "starting_structure": "a calculated one from the Alexandria database"}, "values": {"mean_charges_e": {"Ca": 1.6, "Os": 2.41, "O": -1.14}, "charges_of_unlike_sites_e": {"O1": -1.47, "O2": {"from": -1.12, "to": -1.06}}, "mean_basin_volumes_Å3": {"Ca": 11.7, "Os": 10.7, "O": 12.8}}, "ground_state": {"method": "r²SCAN", "program": "our DFT code", "energy_above_hull_meV_per_atom": 8, "magnetic_order": "antiferromagnetic"}, "notes_on_the_results": {"notes": ["The remaining notes are on the crystal's structure and ground state.", "The crystal lies 8 meV per atom above another structure of this formula, one from the Materials Project in space group Ima2.", "In its magnetic order, a distortion shifts atoms by up to 0.07 Å, which is averaged out in the structure that is given.", "The ground state's band edges weren't searched for again with spin–orbit coupling, so its gap with that may be too wide.", "Without a U, the gap in r²SCAN of a compound with moments on an open d shell can be several times too narrow."]}, "run_times": {"this_property": ["Our DFT code, r²SCAN single point with Bader charges (44 atoms, 72 k-points, spin-polarised): 2.7 min on 16 vCPUs (Intel Xeon)."]}}